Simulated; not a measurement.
{"formula": "Sb2O2(CO3)", "space_group": "Cm", "property": "refractive index and optical absorption", "method": {"name": "r²SCAN+rVV10 by independent particles, moved to HSE06's gap, without excitons, local fields, phonons or spin–orbit coupling", "program": "dft", "known_error": "In our tests on 54 crystals with direct gaps over 1.2 eV, it missed the refractive index measured below the gap by 3% on average, while Abbe numbers were about a quarter too high, and absorption near the edge was often only half the measured."}, "notes": ["Local fields would lower the index and the absorption most for light polarised perpendicular to its layers. In our tests on four layered semiconductors, that index less the one within the layers was 0.2 to 0.6 too high, so a large birefringence may be half the real one, and a small one many times too small or of the wrong sign. If p, d or f levels of Sb form a band edge, spin–orbit coupling mixes them, which can shrink the spread between polarisations.", "The onsets share the error of HSE06's gap. In our tests on 31 oxides and halides of Zn, Cd, Ga, In, Ge, Sn or Sb, HSE06's gap was nearly always narrower than the measured one, by 0.55 eV on average.", "The remaining notes are on the crystal's structure and ground state.", "The gap in r²SCAN+rVV10 is typically 20 to 30% too narrow, by our tests."], "values": {"refractive_index_at_long_wavelengths": 2.02, "electronic_permittivity": 4.06, "refractive_index_at_589_nm": 2.07, "refractive_index_at_589_nm_by_polarisation": {"at 6° from c": 1.98, "along b": 2.12, "nearly perpendicular to the bc plane": 2.12}, "birefringence_at_long_wavelengths": 0.128, "birefringence_at_589_nm": 0.142, "abbe_number": 24, "onset_of_direct_absorption_at_1_per_μm_eV": 3.93, "onset_above_band_gap_eV": 0.32, "onset_of_direct_absorption_at_10_per_μm_eV": 4.67, "direct_absorption_at_589_nm_per_μm": 0, "efficiency_of_an_ideal_solar_cell_0.5_μm_thick_by_direct_absorption_percent": 0.1}, "structure": {"cell": {"a": 5.548, "b": 12.503, "c": 4.148, "beta": 128.42}, "sites": [["Sb", "4b", 0, 0.1573, 0], ["C", "2a", 0.4412, 0, 0.759], ["O", "2a", 0.7044, 0, 0.0999], ["O", "4b", 0.3082, 0.0911, 0.5891], ["O", "4b", 0.3671, 0.2503, 0.2397]], "relaxed_in": "r²SCAN+rVV10", "starting_structure": "a calculated one from the Alexandria database"}, "ground_state": {"method": "r²SCAN+rVV10", "program": "dft", "energy_above_hull_meV_per_atom": 57, "magnetic_order": "none"}, "notes_on_the_results": {"notes": ["Every transition is moved up by 0.81 eV, which makes the least direct gap 3.90 eV, as in HSE06. The band gap in HSE06 is 3.61 eV, and without phonons nothing is absorbed between the two.", "The transition across r²SCAN+rVV10's least direct gap, at Γ, is allowed: its Kane energy 2|p|²/m is 1.33 eV, as a mean over polarisations.", "Some polarisation reaches 1 per μm at 3.90 eV, and at 4.70 eV all of them do, a spread of 0.80 eV. The first polarisation lies along b and the last at 17° from a, 90° apart.", "Up to 11 eV, the mean ε₂, smoothed by 0.1 eV, has peaks of 7.0 at 6.6 eV and 6.2 at 7.2 eV."]}, "run_times": {"this_property": ["HSE06 single point with band energies (8 atoms, 90 k-points, bands at 4 k-points): 14 s on 16 vCPUs (AMD EPYC).", "r²SCAN+rVV10 single point with independent-particle optics (8 atoms, 168 k-points, 84-point k-mesh for the optics, 57 bands, k·p interpolation between the k-points): 32 s on 4 vCPUs (AMD EPYC).", "r²SCAN+rVV10 single point with independent-particle optics (8 atoms, 168 k-points, 1 k-point for the optics, 14 empty bands): 28 s on 4 vCPUs (AMD EPYC).", "Together these used 7.7 vCPU-minutes."]}}